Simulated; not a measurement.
{"formula": "Mo5Si3", "space_group": "I4/mcm", "property": "relaxed structure and ground state", "method": {"name": "r²SCAN+rVV10", "program": "dft", "in_general": "The crystal is relaxed with density functional theory in a plane-wave PAW code, using r²SCAN+rVV10, with spin. That is r²SCAN, a meta-GGA functional, with the nonlocal rVV10 term for dispersion forces. DFT starts from a learned potential's guess (PET-MAD or PET-OMat) where that lies near the starting structure, and from the starting structure too where the guess goes far. A few collinear magnetic orders are tried wherever a moment survives, and the relaxation keeps the starting symmetry unless such an order lowers it. All this is at 0 K, for perfectly ordered crystals, without zero-point energy, spin–orbit coupling or a Hubbard U."}, "values": {"volume_Å3_per_atom": 14.14, "density_g_per_cm3": 8.28, "formation_energy_eV_per_atom": -0.411, "cohesive_energy_eV_per_atom": 5.97, "band_gap_eV": 0.0, "magnetic_order": "none"}, "structure": {"cell": {"a": 9.624, "c": 4.884}, "sites": [["Mo", "4b", 0, 0.5, 0.25], ["Mo", "16k", 0.0768, 0.224, 0], ["Si", "4a", 0, 0, 0.25], ["Si", "8h", 0.1673, 0.6673, 0]], "relaxed_in": "r²SCAN+rVV10", "starting_structure": "a measured one from the Crystallography Open Database", "before_relaxation": {"space_group": "I4/mcm", "cell": {"a": 9.62, "c": 4.9}, "sites": [["Mo", "4b", 0, 0.5, 0.25], ["Mo", "16k", 0.074, 0.223, 0], ["Si", "4a", 0, 0, 0.25], ["Si", "8h", 0.17, 0.67, 0]]}}, "measured": ["Measured at an unlisted temperature: a = 9.620 Å and c = 4.900 Å (Acta Chemica Scandinavica 9, 1107, 1955; COD 1537674). The relaxed volume is 0.2% smaller. In the measured cell, the relaxed fractional coordinates put every atom within 0.04 Å of its measured place."], "notes_on_the_results": {"notes": ["Relaxed Mo₅Si₃: space group I4/mcm, 16 atoms in the primitive cell, 14.14 Å³ per atom, 8.28 g/cm³", "Neighbours: Mo1 has 10 Mo (2 at 2.44 and 8 at 3.02 Å) and 4 Si at 2.58 Å. Mo2 has 6 Si at 2.52 to 2.80 Å and 9 Mo at 2.71 to 3.22 Å. Si1 has 2 Si at 2.44 Å and 8 Mo at 2.59 Å. Si2 has 10 Mo at 2.52 to 2.80 Å.", "Formation energy: −0.411 eV per atom, from bcc Mo (space group Im-3m) and Si (space group Fd-3m).", "Magnetism: no moments. No lower state came from starting with parallel or opposed spins.", "Band gap (r²SCAN+rVV10): none, so it is a metal. The density of states at the Fermi level, averaged over about 0.1 eV, is 0.49 per eV per atom."]}, "run_times": {"this_calculation": ["The learned potential PET-MAD, first guess at the structure, which DFT may not use (16 atoms): 11 s on 4 vCPUs (AMD EPYC).", "r²SCAN+rVV10 single point, 2 runs (16 atoms): 10 s (45 k-points, spin-polarised) and 10 s (160 k-points, light settings) on 4 vCPUs (AMD EPYC).", "r²SCAN+rVV10 single point, 9 runs: from 5 s (16 atoms, 375 k-points) to 16 s (16 atoms, 160 k-points, spin-polarised, light settings) on 16 vCPUs (AMD EPYC), summing to 1.7 min.", "r²SCAN+rVV10 relaxation, 2 runs (16 atoms): 8 s (160 k-points, 5 steps) and 15 s (375 k-points, 4 steps) on 16 vCPUs (Intel Xeon).", "r²SCAN+rVV10 single point with band energies (16 atoms, 192 k-points, bands at 129 k-points): 22 s on 16 vCPUs (Intel Xeon).", "Together these used 41 vCPU-minutes."]}}